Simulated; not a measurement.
{"formula": "Ag2Au3Ga2", "space_group": "C2/m", "property": "Mössbauer parameters", "of": {"nucleus": "197Au"}, "method": {"name": "r²SCAN", "program": "dft", "known_error": "Those of linear gold(I) were 11 to 38% too small, and those of square-planar gold(III) up to 1.9 mm/s off, most of all where the measured one is near zero."}, "notes": ["Spin–orbit coupling is left out, which can move the gradients at and beside Au. In our tests it moved some heavy elements' by next to nothing, and Bi's in Bi₂Se₃ by over half."], "structure": {"cell": {"a": 12.395, "b": 3.106, "c": 7.19, "beta": 118.27}, "sites": [["Ag", "4i", 0.3567, 0, 0.1735], ["Au", "2a", 0, 0, 0], ["Au", "4i", 0.0945, 0, 0.4452], ["Ga", "4i", 0.3128, 0, 0.7516]], "relaxed_in": "r²SCAN", "starting_structure": "a calculated one from the Alexandria database"}, "values": {"sites": {"Au1": {"isomer_shift_mm_per_s": null, "quadrupole_splitting_mm_per_s": -1.53, "Vzz_1e21_V_per_m2": -14.3, "asymmetry": 0.28, "Vzz_axis": "at 49° to its shortest bond (to Ga)"}, "Au2": {"isomer_shift_mm_per_s": null, "quadrupole_splitting_mm_per_s": -1.52, "Vzz_1e21_V_per_m2": -13.3, "asymmetry": 0.72, "Vzz_axis": "at 62° to its shortest bond (to Ga)"}}}, "ground_state": {"method": "r²SCAN", "program": "dft", "energy_above_hull_meV_per_atom": 50, "magnetic_order": "none"}, "notes_on_the_results": {"notes": ["The parameters are for atoms at rest. Velocities are for the γ ray of 77.3 keV. The splitting has the sign of eQVzz, for the ground level's tabulated quadrupole moment Q of +547 mb (Stone, IAEA, INDC(NDS)-0833, 2021). A site's number counts its element's sites in the structure's order.", "At Au1 the isomer shift comes out as +1.74 mm/s.", "At Au2 the isomer shift comes out as +2.28 mm/s.", "By Löwdin's projections in the DFT code, Au1's d orbitals hold 9.66 electrons, and dxy + dx²−y² − (dxz + dyz)/2 − dz² is +0.03, with z along the axis of Vzz; Au2's d orbitals hold 9.68 electrons, and dxy + dx²−y² − (dxz + dyz)/2 − dz² is +0.02, with z along the axis of Vzz. These counts move charge from anions to cations, so they compare only between sites with like neighbours, and to about 0.03 electron. A positive imbalance makes Vzz more positive, but uneven p orbitals, which aren't counted, often outweigh it.", "The isomer shift is against a source in Pt, from the density at the nucleus by a straight line that is fitted to the measured shifts of 12 sites. It misses those by nearly a fifth of their range, so the shift isn't given as a value."]}, "run_times": {"this_property": ["r²SCAN single point with electric field gradients (7 atoms, 3,456 k-points): 69 s on 16 vCPUs (Intel Xeon).", "r²SCAN single point with electric field gradients on a coarser k-mesh as a check (7 atoms, 1,600 k-points): 47 s on 4 vCPUs (Intel Xeon).", "r²SCAN single point (7 atoms, 756 k-points): 15 s on 16 vCPUs (AMD EPYC).", "Together these used 26 vCPU-minutes."]}}